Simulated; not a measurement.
{"title": "The residual resistivity of Cu (fcc) with Pt on sites of Cu, 2.9 for each 100 of all its sites", "composition, at.%": {"Cu": 97.1, "Pt": 2.9}, "the perfect crystal": "Cu (fcc), Fm-3m (225)", "series": ["The residual resistivity of Cu (fcc) with Pt on sites of Cu", "The residual resistivity of Cu (fcc) with defects, about 3 for each 100 of all the crystal's sites", "The residual resistivity of metals with Pt on sites of the host, about 3 for each 100 of all the crystal's sites"], "method": "The Kubo–Greenwood formula, summed by our own script on the levels and velocities of plane-wave PAW DFT in VASP 6.6.1, in r²SCAN, PBEsol and LDA, all on structures that PBEsol relaxed at 400 eV on 2×2×2 k-points. Each method has one self-consistent run on each cell, on 8 other inequivalent k-points, at 400 eV, with a Gaussian smearing of 0.1 eV and the PBE PAW datasets Cu and Pt. The runs have no spin, and no moments were tried. A periodic cell conducts perfectly by itself, so each one's conductivity, as a mean over directions, was summed with an added scattering rate η of 0.1 to 0.5 eV (a Lorentzian's half width), and fitted to 1/(ρ + aη) + cη. The result is the cells' mean ρ, and the extrapolation is our own. The atoms are at rest, so it leaves out phonons, as well as grain boundaries, surfaces, spin–orbit coupling and localisation beyond the cell.", "structures found by": "Three supercells of different shapes each had 208 Cu sites. In each, 6 random Cu atoms were replaced by Pt. Each cell was shaken and relaxed on the learned potential PET-MAD, and PBEsol then relaxed its atoms and its cell. The disorder is frozen in, and wasn't annealed. We didn't calculate whether the crystal would hold so much, or would hold it in this form, so a real film may instead have other defects, clusters or a second phase.", "our tests": "We compared about 680 of our results with about 3 defects for each 100 sites, in PBEsol, with the dilute limit by another method and program, which they needn't match exactly. In hosts with ample carriers, about 530 defects with no spin gave a median of 0.99 times that limit, with four fifths between 0.78 and 1.22 times, and all between 0.3 and 2.5. Another 70 weak scatterers, whose limit is under 5 µΩ·cm, gave 0.8 to 2.3 times, and 34 that were run with spin 0.2 to 1.9. In semimetals and other hosts with few carriers, 46 gave 0.1 to 3.3 times. That leaves out the cases that we call unresolved and ten whose guests lay in another place, and no larger amount was compared. The functionals share these errors, so their spread is no bound on them.", "lab check": "This method narrowly passed its lab check on crystals. r²SCAN (or PBEsol, for three with moments) was off by a factor of 1.32 on average, where our limit for passing is 1.35, against the measured residual resistivities of 21 crystals with 2 to 26% of vacancies or solutes. It gave 0.6 to 1.3 times the measured value, but 3.5 times for one nitride whose perfect crystal is unstable. It put in the right order all ten pairs that differ only in amount, and whose measured values differ by over 20%. None had interstitials or exchanged atoms, and none was of NiAl, TiN, Ru, Mo, Rh or Ir.", "doubts": ["Spin–orbit coupling, which these values lack, raised the resistivity of a lone defect of their sort by 16% in our other runs."], "results": {"r²SCAN": {"the residual resistivity, in µΩ·cm": 4.1, "the same from each cell alone, µΩ·cm": [4.8, 3.6, 3.9], "the same from η of 0.2 to 0.6 eV, µΩ·cm": 4.6, "the same for the perfect crystal, which should give zero, µΩ·cm": 0.0, "states at the Fermi level, per eV and atom": 0.28, "the perfect crystal's states there": 0.29}, "PBEsol": {"the residual resistivity, in µΩ·cm": 4.2, "the same from each cell alone, µΩ·cm": [5.0, 3.6, 4.0], "the same from η of 0.2 to 0.6 eV, µΩ·cm": 4.7, "the same for the perfect crystal, which should give zero, µΩ·cm": 0.0, "states at the Fermi level, per eV and atom": 0.3, "the perfect crystal's states there": 0.31}, "LDA": {"the residual resistivity, in µΩ·cm": 4.2, "the same from each cell alone, µΩ·cm": [5.0, 3.5, 4.1], "the same from η of 0.2 to 0.6 eV, µΩ·cm": 4.7, "the same for the perfect crystal, which should give zero, µΩ·cm": 0.0, "states at the Fermi level, per eV and atom": 0.3, "the perfect crystal's states there": 0.31}}, "the methods' range, as % of their mean": 2, "the resistivity over the number of defects for each 100 of all the sites, µΩ·cm": {"r²SCAN": 1.4, "PBEsol": 1.5, "LDA": 1.5}, "each element's rough share of the states at the Fermi level within the atoms' spheres, in r²SCAN, %": {"Cu": 94, "Pt": 6}, "the relaxed cells, in PBEsol": {"density, g/cm³": 9.78, "the perfect crystal's density, g/cm³": 9.37, "swelling over the perfect crystal with as many sites, % by volume (unsure by 0.5 points or more)": 1.5, "the largest principal strain of any cell against the perfect crystal, at equal volumes, % (unsure by up to 2 points)": 1.6, "rms move of the atoms from their sites, Å": 0.03, "shortest and typical distance from an atom of the first element to the nearest of the second, Å": {"Pt–Pt": [2.66, 3.98], "Pt–Cu": [2.52, 2.54], "Cu–Cu": [2.45, 2.5]}}, "the first cell": {"vectors, Å": [[3.564, -8.948, 8.956], [3.562, -7.158, -10.746], [12.488, 5.376, 0.002]], "atoms, Å": [["Cu", 16.07, -3.55, -8.94], ["Cu", 16.07, -5.38, -7.11], ["Cu", 16.04, -7.17, -5.35], ["Cu", 14.27, -10.72, -3.58], ["Cu", 16.05, -8.94, -3.57], ["Cu", 17.83, -7.15, -3.57], ["Cu", 14.28, -12.47, -1.76], ["Cu", 16.06, -10.71, -1.78], ["Cu", 17.84, -8.93, -1.78], ["Cu", 10.71, -5.35, -8.93], ["Cu", 12.47, -3.53, -8.94], ["Cu", 14.27, -1.77, -8.94], ["Cu", 8.95, -8.96, -7.11], ["Cu", 10.7, -7.16, -7.14], ["Cu", 12.45, -5.37, -7.12], ["Cu", 14.27, -3.56, -7.13], ["Cu", 8.92, -10.75, -5.36], ["Cu", 10.7, -8.95, -5.35], ["Cu", 12.48, -7.16, -5.35], ["Cu", 14.26, -5.37, -5.35], ["Cu", 16.05, -3.58, -5.35], ["Cu", 8.91, -12.51, -3.58], ["Cu", 10.69, -10.73, -3.58], ["Cu", 12.48, -8.95, -3.57], ["Cu", 14.26, -7.16, -3.57], ["Cu", 16.05, -5.37, -3.57], ["Cu", 8.87, -14.25, -1.78], ["Cu", 10.69, -12.5, -1.78], ["Cu", 12.48, -10.72, -1.78], ["Cu", 14.27, -8.94, -1.78], ["Cu", 16.05, -7.15, -1.78], ["Cu", 14.27, -10.71, 0.01], ["Cu", 16.05, -8.93, 0.0], ["Cu", 17.83, -7.14, 0.01], ["Cu", 5.31, -7.12, -8.91], ["Cu", 7.14, -5.3, -8.9], ["Cu", 8.93, -3.55, -8.93], ["Cu", 5.31, -8.96, -7.11], ["Cu", 7.14, -7.13, -7.12], ["Cu", 8.93, -5.35, -7.14], ["Cu", 10.7, -3.56, -7.15], ["Cu", 12.48, -1.78, -7.16], ["Cu", 14.26, 0.01, -7.16], ["Cu", 5.34, -10.76, -5.34], ["Cu", 7.13, -8.96, -5.36], ["Cu", 8.92, -7.16, -5.36], ["Cu", 10.7, -5.37, -5.36], ["Cu", 12.47, -3.58, -5.36], ["Cu", 14.26, -1.81, -5.39], ["Cu", 7.13, -10.74, -3.58], ["Cu", 8.91, -8.95, -3.58], ["Cu", 10.7, -7.16, -3.57], ["Cu", 12.48, -5.37, -3.57], ["Cu", 14.26, -3.59, -3.57], ["Cu", 7.12, -12.51, -1.78], ["Cu", 8.91, -10.73, -1.78], ["Cu", 10.69, -8.95, -1.79], ["Cu", 12.48, -7.15, -1.79], ["Cu", 14.26, -5.37, -1.79], ["Cu", 16.05, -3.58, -1.79], ["Cu", 7.12, -14.3, 0.02], ["Cu", 8.9, -12.5, 0.01], ["Cu", 10.7, -10.73, 0.01], ["Cu", 12.48, -8.94, 0.0], ["Cu", 14.26, -7.15, -0.01], ["Cu", 16.05, -5.36, 0.0], ["Cu", 12.49, -10.72, 1.79], ["Cu", 14.26, -8.93, 1.78], ["Cu", 16.04, -7.14, 1.77], ["Cu", 3.56, -7.15, -7.15], ["Cu", 5.35, -5.35, -7.15], ["Cu", 7.14, -3.56, -7.15], ["Cu", 5.35, -7.16, -5.37], ["Cu", 7.14, -5.36, -5.37], ["Cu", 8.92, -3.58, -5.37], ["Cu", 10.69, -1.79, -5.38], ["Cu", 12.44, 0.01, -5.41], ["Cu", 5.35, -8.96, -3.58], ["Cu", 7.14, -7.17, -3.59], ["Cu", 8.92, -5.38, -3.58], ["Cu", 10.69, -3.59, -3.58], ["Cu", 12.44, -1.83, -3.58], ["Cu", 5.34, -10.74, -1.79], ["Cu", 7.14, -8.95, -1.79], ["Cu", 8.91, -7.17, -1.79], ["Cu", 10.69, -5.37, -1.79], ["Cu", 12.47, -3.59, -1.79], ["Cu", 14.26, -1.82, -1.77], ["Cu", 7.13, -10.73, 0.0], ["Cu", 8.92, -8.95, 0.0], ["Cu", 10.7, -7.16, 0.0], ["Cu", 12.48, -5.37, 0.0], ["Cu", 14.27, -3.58, 0.0], ["Cu", 7.12, -12.51, 1.79], ["Cu", 8.92, -10.73, 1.79], ["Cu", 10.7, -8.94, 1.79], ["Cu", 12.48, -7.15, 1.78], ["Cu", 14.26, -5.36, 1.78], ["Cu", 16.05, -3.57, 1.78], ["Cu", 12.5, -8.94, 3.57], ["Cu", 14.26, -7.14, 3.56], ["Cu", 16.03, -5.35, 3.56], ["Cu", 3.59, -5.38, -5.41], ["Cu", 5.37, -3.58, -5.39], ["Cu", 7.15, -1.78, -5.39], ["Cu", 3.59, -7.19, -3.58], ["Cu", 5.37, -5.38, -3.6], ["Cu", 7.15, -3.59, -3.6], ["Cu", 8.92, -1.8, -3.59], ["Cu", 10.69, 0.0, -3.59], ["Cu", 12.44, 1.82, -3.6], ["Cu", 5.36, -7.17, -1.79], ["Cu", 7.14, -5.39, -1.8], ["Cu", 8.91, -3.59, -1.8], ["Cu", 10.68, -1.81, -1.79], ["Cu", 12.44, -0.02, -1.77], ["Cu", 5.35, -8.95, 0.0], ["Cu", 7.14, -7.17, 0.0], ["Cu", 8.92, -5.38, 0.0], ["Cu", 10.69, -3.59, 0.0], ["Cu", 12.47, -1.81, 0.0], ["Cu", 14.26, -0.02, 0.0], ["Cu", 5.34, -10.73, 1.78], ["Cu", 7.13, -8.94, 1.79], ["Cu", 8.92, -7.15, 1.79], ["Cu", 10.7, -5.36, 1.79], ["Cu", 12.48, -3.57, 1.78], ["Cu", 14.27, -1.8, 1.79], ["Cu", 7.13, -10.73, 3.56], ["Cu", 8.92, -8.94, 3.56], ["Cu", 10.71, -7.14, 3.57], ["Cu", 12.49, -5.35, 3.56], ["Cu", 14.26, -3.56, 3.57], ["Cu", 12.52, -7.14, 5.33], ["Cu", 14.27, -5.34, 5.36], ["Cu", 16.04, -3.56, 5.36], ["Cu", 17.81, -7.13, 3.54], ["Cu", 3.6, -3.6, -3.65], ["Cu", 5.39, -1.8, -3.64], ["Cu", 7.15, -0.01, -3.63], ["Cu", 3.59, -5.39, -1.78], ["Cu", 5.39, -3.62, -1.81], ["Cu", 7.15, -1.8, -1.81], ["Cu", 8.95, -0.03, -1.8], ["Cu", 10.7, 1.8, -1.8], ["Cu", 12.47, 3.6, -1.8], ["Cu", 3.57, -7.17, 0.0], ["Cu", 5.36, -5.39, 0.0], ["Cu", 7.14, -3.6, 0.0], ["Cu", 8.9, -1.81, 0.0], ["Cu", 10.69, -0.04, -0.02], ["Cu", 12.49, 1.78, -0.02], ["Cu", 5.35, -7.16, 1.78], ["Cu", 7.14, -5.38, 1.79], ["Cu", 8.91, -3.58, 1.79], ["Cu", 10.69, -1.8, 1.79], ["Cu", 12.5, -0.05, 1.8], ["Cu", 5.34, -8.94, 3.56], ["Cu", 7.13, -7.15, 3.56], ["Cu", 8.92, -5.36, 3.57], ["Cu", 10.7, -3.57, 3.57], ["Cu", 12.48, -1.79, 3.59], ["Cu", 14.27, -0.02, 3.6], ["Cu", 5.3, -10.73, 5.32], ["Cu", 7.12, -8.92, 5.32], ["Cu", 8.9, -7.13, 5.32], ["Cu", 10.71, -5.32, 5.33], ["Cu", 12.49, -3.56, 5.37], ["Cu", 14.27, -1.78, 5.38], ["Cu", 12.52, -5.31, 7.16], ["Cu", 14.28, -3.55, 7.17], ["Cu", 1.73, -3.59, -1.78], ["Cu", 5.37, 0.0, -1.84], ["Cu", 3.57, -3.65, 0.0], ["Cu", 5.4, -1.82, 0.0], ["Cu", 7.14, -0.02, 0.02], ["Cu", 8.92, 1.8, 0.01], ["Cu", 10.72, 3.62, -0.01], ["Cu", 3.56, -5.39, 1.79], ["Cu", 5.38, -3.63, 1.81], ["Cu", 7.14, -1.8, 1.8], ["Cu", 8.89, -0.03, 1.81], ["Cu", 3.56, -7.16, 3.58], ["Cu", 5.35, -5.38, 3.58], ["Cu", 7.14, -3.59, 3.59], ["Cu", 8.91, -1.8, 3.6], ["Cu", 10.69, -0.04, 3.62], ["Cu", 5.34, -7.14, 5.36], ["Cu", 7.13, -5.35, 5.36], ["Cu", 8.92, -3.57, 5.37], ["Cu", 10.7, -1.79, 5.39], ["Cu", 5.3, -8.91, 7.13], ["Cu", 7.13, -7.09, 7.12], ["Cu", 8.9, -5.31, 7.16], ["Cu", 1.73, -1.8, 0.0], ["Cu", 5.38, 1.86, 0.04], ["Cu", 1.75, -3.63, 1.81], ["Cu", 5.4, 0.03, 1.84], ["Cu", 3.56, -3.64, 3.64], ["Cu", 3.56, -5.38, 5.39], ["Cu", 3.56, -7.14, 7.17], ["Cu", 7.12, -16.08, -1.78], ["Pt", 14.25, -0.01, -3.59], ["Pt", 10.72, -7.13, 7.15], ["Pt", 3.57, -1.83, -1.85], ["Pt", 10.7, 1.79, 1.81], ["Pt", 3.57, 0.1, 0.01], ["Pt", 3.57, -1.84, 1.86]]}, "run_times": ["relaxations with the learned potential PET-MAD, and not DFT, 4 runs (208 atoms): 27 to 42 s each on 4 vCPUs (AMD EPYC, Intel Xeon).", "PBEsol relaxation, in VASP, 4 runs (208 atoms): 903 to 6,024 s each on 32 vCPUs (AMD EPYC, Intel Xeon).", "r²SCAN single point with optical matrix elements, in VASP, 6 runs (208 atoms): 2,275 to 5,339 s each on 32 vCPUs (AMD EPYC, Intel Xeon).", "PBEsol single point with optical matrix elements, in VASP, 6 runs (208 atoms): 2,152 to 4,790 s each on 32 vCPUs (AMD EPYC, Intel Xeon).", "LDA single point with optical matrix elements, in VASP, 6 runs (208 atoms): 2,180 to 4,666 s each on 32 vCPUs (AMD EPYC, Intel Xeon)."]}